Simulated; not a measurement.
{"formula": "PdAu2Ga4", "space_group": "C2/m", "property": "orbital make-up of the electronic states", "method": {"name": "r²SCAN, with Löwdin's projections of the states", "program": "our DFT code", "known_error": "In our tests on 61 crystals, our DFT code and VASP agreed within 0.05 eV on a centre and 1 point on a share nine times in ten, but another choice of orbitals often changes a share by 10 to 60% of itself, and typically moves a centre by 0.1 eV, or by 0.3 for an early metal's d and 0.7 for a metal's p."}, "notes": ["Our DFT code projects the states on free atoms' orbitals, made orthogonal by Löwdin's method, and our own script averages over energy, so counts and shares are approximate.", "A shell's centre is the mean energy of the middle 80% of its filled states, over all its element's atoms, and its marks are the means around their 10% and 90% points. Its count includes its share of the bonds, so a formally empty shell has one too.", "Energies are from the Fermi level, and states are counted down to −12 eV, or −17 for Ga 4s and Ga 4p. A shell may have gaps between its marks, so its centre is a mean and needn't be a level. Weight in a distant band can pull a mark far out, and the centre too.", "Densities of states are of both spins, and are converged to about 5%, except beside narrow peaks and in dips. Those at the Fermi level are averaged over about 0.1 eV, so beside a steep edge they take in its tail.", "The rest of the states lies in shells that aren't named, such as most elements' outer s, or in no orbital, as between the atoms. Most metals' empty p shells aren't projected on, so their neighbours' counts and shares take in part of that weight.", "These states are calculated without spin–orbit coupling, which would split Au 5d."], "values": {"filled_shells": {"Pd 4d": {"electrons_per_atom": 9.3, "centre_eV": -3.57, "lower_mark_eV": -5.4, "upper_mark_eV": -2.1}, "Au 5d": {"electrons_per_atom": 9.5, "centre_eV": -5.25, "lower_mark_eV": -6.8, "upper_mark_eV": -3.6}, "Ga 4s": {"electrons_per_atom": 1.3, "centre_eV": -6.14, "lower_mark_eV": -9.3, "upper_mark_eV": -1.4}, "Ga 4p": {"electrons_per_atom": 2.0, "centre_eV": -3.76, "lower_mark_eV": -8.2, "upper_mark_eV": -0.5}}, "states_at_the_fermi_level_per_eV_per_atom": 0.26, "mean_states_per_eV_per_atom_in_ranges_from_the_fermi_level": {"−1.5 to 0 eV": 0.35, "−0.3 to 0 eV": 0.31, "0 to 0.3 eV": 0.24, "0 to 1.5 eV": 0.28}, "shares_at_the_fermi_level_percent": {"Ga 4p": 61, "Ga 4s": 15, "Pd 4d": 8, "Au 5d": 7, "the rest": 9}, "states_at_the_fermi_level_per_eV_per_atom_of_its_element": {"Pd 4d": 0.15, "Au 5d": 0.06, "Ga 4s": 0.071, "Ga 4p": 0.28}}, "structure": {"cell": {"a": 12.897, "b": 3.41, "c": 6.306, "beta": 116.71}, "sites": [["Pd", "2a", 0, 0, 0], ["Au", "4i", 0.2481, 0, 0.2938], ["Ga", "4i", 0.0865, 0, 0.4551], ["Ga", "4i", 0.3701, 0, 0.0659]], "relaxed_in": "r²SCAN", "starting_structure": "a calculated one from the Alexandria database"}, "ground_state": {"method": "r²SCAN", "program": "our DFT code", "energy_above_hull_meV_per_atom": 64, "magnetic_order": "none"}, "notes_on_the_results": {"notes": ["Within 1.5 eV of the Fermi level the density of states, per eV and atom and averaged over about 0.1 eV, is highest (0.39) at −0.65 eV. Within 1.5 eV of the Fermi level it is lowest (0.24) at +0.20 eV."]}, "run_times": {"this_property": ["Our DFT code, r²SCAN single point with density of states (7 atoms, 847 k-points, 4,800-point k-mesh for the density of states): 46 s on 16 vCPUs (AMD EPYC)."]}}